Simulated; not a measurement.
{"formula": "Mo3Ga", "space_group": "Pm-3n", "property": "relaxed structure and ground state", "method": {"name": "PBE+D3", "program": "dft", "in_general": "The crystal is relaxed with density functional theory in a plane-wave PAW code, using PBE+D3, with spin. That is PBE, a GGA functional, with the D3(BJ) correction for dispersion forces. DFT starts from a learned potential's guess (PET-MAD or PET-OMat) where that lies near the starting structure, and from the starting structure too where the guess goes far. A few collinear magnetic orders are tried wherever a moment survives, and the relaxation keeps the starting symmetry unless such an order lowers it. All this is at 0 K, for perfectly ordered crystals, without zero-point energy, spin–orbit coupling or a Hubbard U."}, "values": {"volume_Å3_per_atom": 14.83, "density_g_per_cm3": 10.01, "formation_energy_eV_per_atom": -0.192, "band_gap_eV": 0.0, "magnetic_order": "none"}, "structure": {"cell": {"a": 4.914}, "sites": [["Mo", "6c", 0.25, 0, 0.5], ["Ga", "2a", 0, 0, 0]], "relaxed_in": "PBE+D3", "starting_structure": "a measured one from the Crystallography Open Database", "before_relaxation": {"space_group": "Pm-3n", "cell": {"a": 4.945}, "sites": [["Mo", "6c", 0.25, 0, 0.5], ["Ga", "2a", 0, 0, 0]]}}, "measured": ["Measured at 300 K: a = 4.945 Å (Routledge et al., Chemistry of Materials, 2021; COD 4003990). The relaxed volume is 1.9% smaller."], "notes_on_the_results": {"notes": ["Relaxed Mo₃Ga: space group Pm-3n, 8 atoms in the primitive cell, 14.83 Å³ per atom, 10.01 g/cm³", "Neighbours: Mo has 10 Mo (2 at 2.46 and 8 at 3.01 Å) and 4 Ga at 2.75 Å. Ga has 12 Mo at 2.75 Å [icosahedron].", "Formation energy: −0.192 eV per atom, from bcc Mo (space group Im-3m) and α-Ga (space group Cmce).", "Magnetism: no moments. No lower state came from starting with parallel spins.", "Band gap (PBE+D3): none, so it is a metal. The density of states at the Fermi level, averaged over about 0.1 eV, is 0.45 per eV per atom."]}, "run_times": {"this_calculation": ["PBE+D3 single point, 5 runs (8 atoms): from 3 s (5×5×5 k-mesh, spin-polarised) to 5 s (686 k-points) on 4 vCPUs (AMD EPYC), summing to 19 s.", "PBE+D3 relaxation (8 atoms, 500 k-points, 5 steps): 5 s on 4 vCPUs (AMD EPYC).", "PBE+D3 single point with band energies (8 atoms, 500 k-points, bands at 85 k-points): 6 s on 4 vCPUs (AMD EPYC).", "s-dftd3, D3 dispersion energies at several volumes (8 atoms): 1 s on 4 vCPUs (AMD EPYC).", "Together these used 2.1 vCPU-minutes."]}}